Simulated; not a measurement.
{"formula": "Zr4CoCuAs2", "space_group": "Pm", "property": "magnetic ground state among collinear orders", "method": {"name": "r²SCAN", "program": "dft", "known_error": "On metals of V to Ni other than oxides and halides in our tests, it told rightly whether a magnet has a net moment or is an antiferromagnet in 82 of 96, made strong magnets' net moments 14% too large on average, and gave moments to 13 of 22 that have no magnetic order. Its competing phases and elements may have used any of our builds. Put on one zero, their energies agreed within 0.13 meV per atom in nine of ten, but about one magnetic run in fifty ended in another state."}, "notes": ["The moments are spins alone, and a site's is that within a sphere whose radius is about 0.4 of its atom's shortest bond.", "A label such as Zr1 counts that element's sites, in the structure's order.", "r²SCAN puts the magnetic metals Cr, Fe and Co too low in energy beside many of their compounds, so one that has been made can seem unstable, most of all where that element is among its competing phases.", "Plain r²SCAN's moments in the antiferromagnetic metals that we tested were about right where the measured ones are large, but 1 to 2 μB too high where those are about 2 μB or less. Plain r²SCAN also gives moments, small or large, to many metals that have no magnetic order."], "caution": "Some of these results are doubtful; see the notes after them.", "structure": {"cell": {"a": 5.346, "b": 3.722, "c": 7.639, "beta": 109.75}, "sites": [["Zr", "1a", 0, 0, 0], ["Zr", "1a", 0.4884, 0, 0.5035], ["Zr", "1b", 0.0742, 0.5, 0.6571], ["Zr", "1b", 0.5511, 0.5, 0.1349], ["Co", "1a", 0.4056, 0, 0.8729], ["Cu", "1b", 0.1441, 0.5, 0.2833], ["As", "1a", 0.913, 0, 0.3661], ["As", "1b", 0.6417, 0.5, 0.7847]], "relaxed_in": "r²SCAN", "starting_structure": "a calculated one from the Open Quantum Materials Database"}, "values": {"magnetic_order": "antiferromagnetic", "kind_of_order_is_decided_in_this_method": true, "net_moment_μB_per_formula_unit": 0.0, "site_moments_μB": {"Zr1": [0.09, -0.09], "Co": [1.15, -1.15]}, "list_of_orders": [{"order": "the ground state's order (spins opposed in all of the Co–Co pairs at 3.72 Å, all at 5.34 Å and none at 7.62 Å)", "energy_meV_per_magnetic_atom": -36}, {"order": "spins opposed in all of the Co–Co pairs at 3.72 Å, all at 5.34 Å and half at 7.62 Å", "energy_meV_per_magnetic_atom": -35}, {"order": "spins opposed in all of the Co–Co pairs at 3.72 Å, all at 5.34 Å and all at 7.62 Å", "energy_meV_per_magnetic_atom": -31}, {"order": "spins opposed in all of the Co–Co pairs at 3.72 Å, none at 5.34 Å and all at 7.62 Å", "energy_meV_per_magnetic_atom": -25}, {"order": "no moments", "energy_meV_per_magnetic_atom": 0}]}, "ground_state": {"method": "r²SCAN", "program": "dft", "energy_above_hull_meV_per_atom": 29}, "notes_on_the_results": {"notes": ["By their coarse meshes of k-points, the list's energies can be several meV off.", "Spins are opposed in all of the Co–Co pairs at 3.72 Å and in all at 5.35 Å. The spins form alternating (110) layers, 3.0 Å apart. Only some starts reach its moments, and DFT often gives such a metal moments that the real one lacks, so this one's may not be real.", "This is the lowest state found from 13 collinear starts. The list's distances and energies, per Co, are from rougher runs with fewer k-points, on the structure relaxed from parallel spins. With the two compared states relaxed and with the full k-points, this state lies 46 meV per Co below the state without moments. The list leaves out further states, from −22 up."]}}